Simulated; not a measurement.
{"material": "Two layers of WSi₂N₄, parallel, at −2% biaxial strain", "series": ["Two layers of WSi₂N₄, parallel: the biaxial strain changes"], "method": "Plane-wave PAW DFT in VASP, with static nuclei and a dipole correction, for a free-standing stack. It's relaxed in r²SCAN+rVV10 at 550 eV and 15×15 k-points, and again in each of rev-vdW-DF2, optB86b-vdW and LDA, on that method's own lattice. The lattice is the lone layer's, with the stated strain (positive is tensile). HSE06-D3(BJ) gives single points on the r²SCAN+rVV10 structures, at 450 eV and 6×6 k-points. Levels are generalised Kohn–Sham ones, on the mesh and the lines of symmetry, or for HSE06 on its mesh and at the main method's edges and valleys. Spin–orbit coupling is left out unless it's named, and starts with spin were tried in r²SCAN+rVV10. Each layer's type of structure is assumed, and it may never have been made in that form. The whole upper layer is shifted along the cell's long diagonal, and at each shift only its mean place in the plane is held. Each stacking keeps its symmetry, which in the hollows is threefold. Barriers and stresses are read from a Fourier series through those energies and slopes. Real bilayers switch by moving their walls, so the barrier gives no coercive field. The FFT grids are set by hand, so that compared runs share them, and VASP warns wherever one is under its accurate size.", "definitions": "In the eclipsed stacking the facing anions lie over each other, and the hollow ones are a third and two thirds of the cell's long diagonal from it. A stacking's letters are its planes' sites from the bottom, with capitals for the anions and a space between layers. Two layers are parallel if the sites run the same way from the first plane of each to its second. The binding energy is against the layers alone on the same lattice, per area of one interface, and a spacing is between the facing planes of atoms. The potential's step is the electrostatic potential in the vacuum above less that below, and so is positive where the dipole points up. An electron's vacuum level is that much higher below than above. The polarisation is the dipole per area, which is ε₀ times the step. The moved electrons are those that cross the middle of a gap as the layers are put together.", "known_errors": ["Against measurements, r²SCAN+rVV10's mean absolute error, as a share of their mean, is 16% for the steps of BN's and four dichalcogenides' parallel stacks of 2 to 6 layers (chiefly Wang et al., arXiv:2108.07659, and Cao et al., arXiv:2407.20303; 14 values, mostly too low; 18% in changes between like cases, with 13 of 16 the right way; mark met); 2.8% for a BN bilayer's steps up to 1.7 GPa (arXiv:2609.30491; 5 values, mostly too high; 13% in changes between like cases, with 10 of 10 the right way; mark met); 6% for the splittings at K between the layers of WSe₂ (2 values; 36% in changes between like cases, with 1 of 1 the right way; mark met); 7% for bilayers' shear modes (10 values, mostly too low; 29% in changes between like cases, with 4 of 4 the right way; mark met); 6% for their breathing modes (7 values, mostly too low; 48% in changes between like cases, with 5 of 5 the right way; mark met); 51% for a shear wall's width in WS₂ (Weston et al., arXiv:1911.12664, who don't define it; 1 value, too high; mark missed); 0.3% for hexagonal layers' lattice constants, against their bulk crystals' (11 values, mostly too high; 2.2% in changes between like cases, with 53 of 53 the right way; mark met); 1.6% for the distances between layers' middles, against their bulk crystals' (13 values, mostly too high; 3.4% in changes between like cases, with 67 of 67 the right way; mark met). The marks are our own, and were set beforehand.", "Barriers and binding energies weren't checked against measurements. In an early sample of these bilayers, the bridge's energy differs from the RPA's by 6% (40 cases, and 30% at worst) in r²SCAN+rVV10, and by 77% (40 cases, mostly above, and 124% at worst) in HSE06-D3(BJ). Neither the RPA nor HSE06-D3(BJ) has its own spacings, on which that energy depends steeply.", "The LDA has no long-range dispersion. Its binding energies in an early sample of bilayers differ from r²SCAN+rVV10's by 34% (144 cases, mostly below, and 50% at worst).", "In an early sample, Quantum ESPRESSO differs from VASP by 7% (47 cases, mostly below, and at worst −9.9 against +1.9 mV) in the step, and 11% (56 cases, mostly below, and 18% at worst) in the bridge's energy. Each such percentage is the sum of the differences' sizes over the sum of the values'. A later case can differ by more than the sample's worst.", "A Janus layer's own step differs between the codes through Quantum ESPRESSO's potentials, which were made for PBE. In one MoSSe layer its step is 11% under VASP's with PseudoDojo's and 5% over with SG15's, while harder potentials move VASP's by under 2%.", "Band edges and gaps weren't checked against measurements. These methods' gaps, HSE06's included, are usually under a free layer's quasiparticle gap."], "layers_from_the_bottom": [{"layer": "WSi₂N₄", "structure": "of MoSi₂N₄'s type", "r²SCAN+rVV10": {"own_lattice_constant_A": 2.895, "strain_percent": -2.0, "size_of_its_own_step_V": 0.0}}], "symmetry": "The two hollow stackings are each other's mirror images, with the same energy and opposite dipoles. So only the first is listed, and the bridge and the eclipsed stacking have no vertical dipole.", "lattice_constant_A": {"r²SCAN+rVV10": 2.837, "rev-vdW-DF2": 2.851, "optB86b-vdW": 2.85, "LDA": 2.827}, "binding_energy_in_the_lower_hollow_meV_per_A2": {"r²SCAN+rVV10": 27.42, "LDA": 9.14}, "stackings": {"first hollow": {"sites": "AbBcBbA BcCaCcB", "spacing_A": {"r²SCAN+rVV10": 2.997, "rev-vdW-DF2": 3.0, "optB86b-vdW": 2.993, "LDA": 3.014}, "potential's_step_mV": {"r²SCAN+rVV10": 106.3, "rev-vdW-DF2": 110.6, "optB86b-vdW": 111.3, "LDA": 107.1, "HSE06-D3(BJ)": 102.4}, "upward_force_left_on_the_upper_layer_eV_per_A_per_cell": {"HSE06-D3(BJ)": -0.08}, "electrons_moved_up_1e12_per_cm2": {"r²SCAN+rVV10": [-2.11]}, "rise_of_the_mean_potential_at_the_atoms_between_the_layers_mV": {"r²SCAN+rVV10": 103.4, "rev-vdW-DF2": 107.7, "rev-vdW-DF2 with spin–orbit coupling": 107.7, "optB86b-vdW": 108.6, "LDA": 104.4, "HSE06": 99.8}, "shear_mode_of_rigid_layers_per_cm": {"r²SCAN+rVV10": 14.6, "rev-vdW-DF2": 13.9, "optB86b-vdW": 14.0, "LDA": 12.9}, "breathing_mode_of_rigid_layers_per_cm": {"r²SCAN+rVV10": 28.2, "rev-vdW-DF2": 27.1, "optB86b-vdW": 27.4, "LDA": 22.7}, "gap_eV": {"r²SCAN+rVV10": 2.745, "rev-vdW-DF2": 2.39, "rev-vdW-DF2 with spin–orbit coupling": 2.285, "optB86b-vdW": 2.39, "LDA": 2.266, "HSE06": 3.267}, "valence_and_conduction_edges_against_the_vacuum_above_eV": {"r²SCAN+rVV10": [-5.393, -2.648], "rev-vdW-DF2": [-5.515, -3.125], "rev-vdW-DF2 with spin–orbit coupling": [-5.418, -3.134], "optB86b-vdW": [-5.477, -3.087], "LDA": [-5.534, -3.267], "HSE06": [-5.761, -2.495]}, "their_places": {"r²SCAN+rVV10": ["Γ, with 86% and 14% on the layers from the bottom", "K, with 0% and 100% on the layers from the bottom"], "rev-vdW-DF2 with spin–orbit coupling": ["K, with 100% and 0% on the layers from the bottom", "M, with 4% and 96% on the layers from the bottom"], "HSE06": ["Γ, with 86% and 14% on the layers from the bottom", "K, with 0% and 100% on the layers from the bottom"]}}, "bridge": {"sites": "midway between the hollows", "energy_over_the_first_hollow_meV_per_cell": {"r²SCAN+rVV10": 10.9, "LDA": 8.09, "HSE06-D3(BJ)": 15.99}, "spacing_A": {"r²SCAN+rVV10": 3.071, "LDA": 3.107}, "upward_force_left_on_the_upper_layer_eV_per_A_per_cell": {"HSE06-D3(BJ)": -0.08}}, "eclipsed": {"sites": "AbBcBbA AbBcBbA", "energy_over_the_first_hollow_meV_per_cell": {"r²SCAN+rVV10": 57.38, "rev-vdW-DF2": 50.69, "optB86b-vdW": 51.83, "LDA": 35.65, "HSE06-D3(BJ)": 84.22}, "spacing_A": {"r²SCAN+rVV10": 3.447, "rev-vdW-DF2": 3.438, "optB86b-vdW": 3.424, "LDA": 3.584}, "upward_force_left_on_the_upper_layer_eV_per_A_per_cell": {"HSE06-D3(BJ)": -0.071}}}, "sliding_between_the_hollows": {"change_in_the_step_from_the_first_to_the_second_mV": {"r²SCAN+rVV10": -212.6, "rev-vdW-DF2": -221.2, "optB86b-vdW": -222.7, "LDA": -214.2, "HSE06-D3(BJ)": -204.7}, "half_the_change_in_polarisation_pC_per_m": {"r²SCAN+rVV10": 0.941, "rev-vdW-DF2": 0.979, "optB86b-vdW": 0.986, "LDA": 0.948, "HSE06-D3(BJ)": 0.906}, "methods_agree_on_that_change's_sign": "yes", "barrier_from_the_lower_hollow_meV_per_cell": {"r²SCAN+rVV10": 10.9, "LDA": 8.09}, "barrier_from_the_lower_hollow_meV_per_A2": {"r²SCAN+rVV10": 1.563, "LDA": 1.169}, "largest_shear_stress_out_of_the_lower_hollow_MPa": {"r²SCAN+rVV10": 480.0, "rev-vdW-DF2": 426.0, "optB86b-vdW": 432.0, "LDA": 361.0}}, "lone_wall_between_opposite_domains": {"model": "These are worked out from each method's sliding curve and the layer's stiffness, by the continuum Frenkel–Kontorova model of two flat sheets that share the strain, and not from a cell with a wall in it. A shear wall runs along the slip, and a tensile one across it. The width is the slip over its steepest gradient.", "layer's_C11_and_C12_N_per_m": {"r²SCAN+rVV10": [676.5, 209.9], "rev-vdW-DF2": [628.9, 194.5], "optB86b-vdW": [629.1, 195.0], "LDA": [650.1, 208.8]}, "shear_wall's_energy_eV_per_nm": {"r²SCAN+rVV10": 1.636, "rev-vdW-DF2": 1.497, "optB86b-vdW": 1.507, "LDA": 1.378}, "shear_wall's_width_nm": {"r²SCAN+rVV10": 7.91, "rev-vdW-DF2": 8.1, "optB86b-vdW": 8.04, "LDA": 8.86}, "tensile_wall's_energy_eV_per_nm": {"r²SCAN+rVV10": 2.785, "rev-vdW-DF2": 2.548, "optB86b-vdW": 2.566, "LDA": 2.365}, "tensile_wall's_width_nm": {"r²SCAN+rVV10": 13.46, "rev-vdW-DF2": 13.79, "optB86b-vdW": 13.68, "LDA": 15.21}}, "r²SCAN+rVV10_along_the_long_diagonal": {"shift_from_the_eclipsed_stacking_A": [0.0, 0.819, 1.638, 2.048, 2.457], "energy_meV_per_cell": [57.38, 33.5, 0.0, 6.06, 10.9], "spacing_A": [3.447, 3.236, 2.997, 3.034, 3.071], "potential's_step_mV": [0.0, 21.5, 106.3, 70.7, 0.0]}, "r²SCAN+rVV10_structure_in_the_first_hollow": {"cell_A": [[2.4571, -1.4186, 0.0], [2.4571, 1.4186, 0.0], [0.0, 0.0, 32.0]], "fractional_positions": {"N": "0.0000 0.0000 0.2332; 0.3333 0.3333 0.3034; 0.3333 0.3333 0.3830; 0.0000 0.0000 0.4532; 0.3333 0.3333 0.5468; 0.6667 0.6667 0.6170; 0.6667 0.6667 0.6966; 0.3333 0.3333 0.7668", "Si": "0.3333 0.3333 0.2494; 0.3333 0.3333 0.4371; 0.6667 0.6667 0.5629; 0.6667 0.6667 0.7506", "W": "0.6667 0.6667 0.3432; 0.0000 0.0000 0.6568"}}, "run_times": ["r²SCAN+rVV10 relaxation in VASP, 8 runs (7 to 14 atoms): 164 to 809 s each on 16 vCPUs (AMD EPYC, Intel Xeon).", "r²SCAN+rVV10 relaxation in VASP, 4 runs (14 atoms): 364 to 1,098 s each on 32 vCPUs (AMD EPYC).", "r²SCAN+rVV10 single point and bands in VASP (14 atoms): 339 s on 32 vCPUs (Intel Xeon).", "r²SCAN+rVV10 single points in VASP (14 atoms): 1,180 s on 16 vCPUs (Intel Xeon).", "rev-vdW-DF2 relaxation in VASP, 3 runs (7 atoms): 77 to 322 s each on 8 vCPUs (AMD EPYC).", "rev-vdW-DF2 relaxation in VASP, 7 runs (7 to 14 atoms): 237 to 982 s each on 16 vCPUs (AMD EPYC).", "rev-vdW-DF2 single point and bands in VASP (14 atoms): 152 s on 32 vCPUs (AMD EPYC).", "rev-vdW-DF2 single point and bands with spin–orbit coupling in VASP (14 atoms): 739 s on 32 vCPUs (AMD EPYC).", "rev-vdW-DF2 single points in VASP (14 atoms): 414 s on 16 vCPUs (AMD EPYC).", "optB86b-vdW relaxation in VASP, 3 runs (7 atoms): 67 to 283 s each on 8 vCPUs (AMD EPYC, Intel Xeon).", "optB86b-vdW relaxation in VASP, 7 runs (7 to 14 atoms): 274 to 826 s each on 16 vCPUs (AMD EPYC, Intel Xeon).", "optB86b-vdW single point and bands in VASP (14 atoms): 135 s on 32 vCPUs (Intel Xeon).", "optB86b-vdW single points in VASP (14 atoms): 575 s on 16 vCPUs (AMD EPYC).", "LDA relaxation in VASP, 3 runs (7 atoms): 76 to 152 s each on 8 vCPUs (AMD EPYC).", "LDA relaxation in VASP, 7 runs (7 to 14 atoms): 233 to 677 s each on 16 vCPUs (AMD EPYC).", "LDA single point and bands in VASP (14 atoms): 150 s on 32 vCPUs (AMD EPYC).", "LDA single points in VASP (14 atoms): 335 s on 16 vCPUs (AMD EPYC).", "HSE06-D3(BJ) single point in VASP, 3 runs (14 atoms): 869 to 1,218 s each on 32 vCPUs (AMD EPYC).", "r²SCAN+rVV10 single points with spin in VASP (14 atoms): 1,138 s on 16 vCPUs (Intel Xeon).", "r²SCAN+rVV10 single points of the layers, together and alone, in VASP (14 atoms): 397 s on 16 vCPUs (AMD EPYC)."]}